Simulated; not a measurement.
{"reaction": "[Ir(H₂O)₆]³⁺ + SO₄²⁻ ⇌ [Ir(SO₄)(H₂O)₅]⁺ + H₂O", "what": "Binding of SO₄²⁻, to give Ir(III) with 1 × sulfate, at a net charge of +1", "ligand": {"name": "sulfate", "as_a_neutral_molecule": "H₂SO₄", "SMILES_without_its_movable_protons,_and_with_its_donors_numbered": "[O-:1]S([O-:2])(=[O:3])=[O:4]"}, "about": "An equilibrium in water at 25 °C and infinite dilution, of the sort that decides what wet etches, cleans and polishes dissolve and keep in solution. A complex here has one central atom, and is given in its lowest form found, with whatever number of bound waters that has. Ions and ligands are crossed to fill series, so many of these species would really precipitate, polymerise or react further, or form too slowly to be seen, and none of that is considered.", "series": ["Binding of SO₄²⁻, to give M(III) with 1 × sulfate, at a net charge of +1", "Binding of L, with a charge of −2, to give Ir(III) with 1 × L, at a net charge of +1", "Binding of SO₄²⁻, to give Ir(III) with n × sulfate, at a net charge of +3 − 2n"], "method": {"solvent": "There are two models of the water, both inside a continuum. The fuller one gives each solute 12 explicit outer waters, beyond any that are bound to its centre. The other has no outer waters. The continuum has no hydrogen bonds, and hydrates small or highly charged ions too weakly, so without outer waters a reaction that neutralises charge is often too favourable by many powers of ten.", "structures": "The learned potential OrbMol-v2, with a cheap continuum and corrections from DFT, searched the number of bound waters, the donors, the protons' places, the shape and the conformation. The lowest forms were then relaxed in B3LYP-D4 by PySCF, in C-PCM water with SMD's radii, with def2-SVP on H to F, def2-TZVP on heavier atoms (less the main groups' f functions), and diffuse functions on N, chalcogens and halogens. They were ranked by their free energy in ωB97M-V, the main method, less 8 kJ/mol for each bound water, which is our estimate of its gain from outer waters. The lowest was given outer waters, as were any close second and any likely form with one or two more bound waters, which may last only among outer ones. The lowest of those was then taken, by that method and the potential's vibrations, or by DFT's own where those were in doubt. It's used in every method. The model with no outer waters uses the form from which that cluster was begun, which needn't be its own lowest. Except under its clusters, a species is described below as it is with no outer waters.", "outer_waters": "The learned potential searched about 250 arrangements of the outer waters on that form, and B3LYP-D4 relaxed the whole of the likeliest cluster in which the solute keeps its protons and ligands. Its vibrations are from one-sided differences of DFT's forces, less the potential's estimate of their anharmonic error. A solute X has the chemical potential of X(H₂O)₁₂, less that of (H₂O)₁₂ at a twelfth of the liquid's concentration. One minimum so stands for the liquid's many arrangements. Bound waters may come off as it relaxes, which leaves more than 12 outer ones, and those further ones are subtracted at water's own chemical potential. The solute's conformation isn't searched again among the waters, so it may keep an inner hydrogen bond that they would really open. A free ligand, or an ion with only water's ligands, usually has the mean of two or three independent searches. Any CCSD(T) value with outer waters is ωB97M-V's, plus what CCSD(T) changes in the reaction without them, in which each proton is for this counted as H₃O⁺ less H₂O. There is none if a species has another form among the waters.", "free_energies": "All methods share the terms for nuclear motion: a rigid rotor with B3LYP-D4's unscaled harmonic vibrations, from differences of its forces, with Grimme's free-rotor entropy for modes under about 100 cm⁻¹. Small imaginary wavenumbers, which waters' nearly free turns often give, count as real. The terms include the spin's multiplicity and the symmetry number, which for a complex and its clusters is that of its donors on the nearest ideal polyhedron, halved if it's chiral and its ligand isn't. A linear complex has the whole molecule's, if that is larger. Other forms, conformers and orbital degeneracy aren't counted. Solutes are at 1 mol/L, and water is the pure liquid.", "energies": "Final energies are single points by PySCF, in the def2-TZVPD basis with density fitting, in SMD's continuum of water at 25 °C, with SMD18's radii for Br and I and at least 2 Å for each metal. Elements past Kr have def2's scalar-relativistic core potentials, and there is no other relativity, no spin–orbit coupling and no counterpoise correction. The second continuum is C-PCM, with 1.2 times the van der Waals radii (1.32 Å for H, and at least 2.4 Å for metals) and no surface tensions. The values in a vacuum are on the same structures. There most ions with two or more negative charges don't bind their last electrons, which only the basis holds in. CCSD(T) is a composite estimate of its basis limit in a vacuum, with ωB97M-V's solvation energy added: Hartree–Fock in quadruple zeta, MP2's correlation extrapolated from triple and quadruple zeta (both by PySCF), and Psi4's DLPNO-CCSD(T) less its local MP2 in triple zeta, with its normal cut-offs, but for a tight one on pairs and looser ones on triples. The bases are jun-cc-pV(n+d)Z for H, B to F and Al to Cl, cc-pwCVnZ for the d block, and aug-cc-pwCVnZ less its highest diffuse shell for the heavier p block, with core potentials from Cu on. The d block's outer cores and the heavier p block's d shells are correlated, and other cores are frozen. On 14 small reactions of ours, the local approximation was 0.014 eV (0.6% of their mean size) from canonical CCSD(T) on average, and at most 0.04 eV (3%), and bound every complex a little too weakly.", "water": "With outer waters, a water molecule's chemical potential is the step from (H₂O)₁₂ to (H₂O)₁₃, by the means of about 16 searches of each. Without them, it's that of one molecule in the continuum, at 55.34 mol/L.", "properties": "Charges, spins and Wiberg's bond orders are of ωB97M-V's orbitals in SMD, in intrinsic atomic orbitals that are built on the free atoms' Hartree–Fock orbitals. The frontier levels are that calculation's too, where the lowest empty one is often a diffuse state, and the dipole is about the centre of mass.", "tests": "Of 464 species that were searched again with twice the starts, 13 came out over 14 kJ/mol lower with outer waters, which is 2.5 powers of ten in a constant, and 13 as much higher. The largest fall was 25 kJ/mol. Of 925 searches of outer waters on ions that had several, 1 ended over 25 kJ/mol above their middle one, or the lower of two. Such a stray is left out, but wouldn't be noticed in a complex with a ligand, which nearly always has only one. In 189 reactions with no outer waters, ωB97M-V/def2-QZVPPD was 2.9 kJ/mol from the main method on average (4.2% of their free energies' mean size). In 189 reactions with no outer waters, ωB97M-V by Psi4 was 0.9 kJ/mol from the main method on average (1.3% of their free energies' mean size).", "runs": "The runs below include those on rival forms, whose warnings needn't apply to the forms that are used."}, "results": [{"model": "with 12 outer waters", "equation": "[Ir(H₂O)₆]³⁺ + SO₄²⁻ ⇌ [Ir(SO₄)(H₂O)₅]⁺ + H₂O", "known_error": "Against 553 binding constants that were measured, or follow from measured constants, ωB97M-V's values with 12 outer waters were 2.5 powers of ten off on average (50% of their mean size), with a mean error of +1.8. The other methods' average misses were: PBE0-D3(BJ) 3.3, r²SCAN-D4 2.9, CCSD(T) 2.5 (on 131). Between like-charged cases that differ only in the ion or the ligand, the 2741 changes were off by 67% of their measured mean size, and 92% of the 1754 of a power of ten or more had the right sign. Within one oxidation state, the 2708 changes were off by 67% of their measured mean size, and 92% of the 1736 of a power of ten or more had the right sign. The check of ωB97M-V, whose marks were 2 powers of ten, 50% and 85%, was missed. For the 270 with a ligand that we class, like this one, as binding by one donor, the mean error was +0.3, with a standard deviation of 1.9. For the 22 with this case's charges, the mean error was +1.6, with a standard deviation of 1.7. For the 24 with this ligand, the mean error was +0.9, with a standard deviation of 1.7. Too few have this ion to give an error for those.", "scatter": "Independent searches of one solute's outer waters scatter by about 6 kJ/mol, which here is a standard deviation of about 1.3 in the value.", "log₁₀ K of binding": {"ωB97M-V": 4.5, "PBE0-D3(BJ)": 6.3, "r²SCAN-D4": 5.7, "CCSD(T)": 7.1}, "agreement": "The 4 methods agree in sign, and span 2.6, or 58% of ωB97M-V's value. They share the structures and the model of the water, whose errors aren't in that spread."}, {"model": "with no outer waters", "equation": "[Ir(H₂O)₆]³⁺ + SO₄²⁻ ⇌ [Ir(SO₄)(H₂O)₅]⁺ + H₂O", "known_error": "Against 553 binding constants that were measured, or follow from measured constants, ωB97M-V's values with no outer waters were 9.3 powers of ten off on average (185% of their mean size), with a mean error of +9.3. The other methods' average misses were: PBE0-D3(BJ) 10.0, r²SCAN-D4 10.1, LC-ωPBE-D3(BJ) 10.4, CCSD(T) 9.1 (on 188). Between like-charged cases that differ only in the ion or the ligand, the 2741 changes were off by 121% of their measured mean size, and 93% of the 1754 of a power of ten or more had the right sign. Within one oxidation state, the 2708 changes were off by 120% of their measured mean size, and 93% of the 1736 of a power of ten or more had the right sign. The check of ωB97M-V, whose marks were 2 powers of ten, 50% and 85%, was missed. For the 270 with a ligand that we class, like this one, as binding by one donor, the mean error was +6.9, with a standard deviation of 5.1. For the 22 with this case's charges, the mean error was +14.4, with a standard deviation of 6.3. For the 24 with this ligand, the mean error was +8.6, with a standard deviation of 3.5. Too few have this ion to give an error for those.", "log₁₀ K of binding": {"ωB97M-V": 19.0, "PBE0-D3(BJ)": 20.6, "r²SCAN-D4": 21.7, "LC-ωPBE-D3(BJ)": 19.0, "CCSD(T)": 21.5}, "agreement": "The 5 methods agree in sign, and span 2.7, or 14% of ωB97M-V's value. They share the structures and the model of the water, whose errors aren't in that spread.", "in_another_continuum": {"ωB97M-V in C-PCM": 31.6}}], "free_energy's_parts_kJ_per_mol": {"ωB97M-V energy in a vacuum": -2527.4, "ωB97M-V SMD solvation": 2405.9, "B3LYP-D4 nuclear motion, with spin and symmetry": 13.3, "total with no outer waters": -108.2, "ωB97M-V change to the model with outer waters": 82.6, "total with 12 outer waters": -25.5}, "species": [{"species": "[Ir(H₂O)₆]³⁺", "spin": "singlet", "spins_tried": ["singlet"], "coordination_number": 6, "shape": "octahedral", "bonds_to_the_centre": [{"donor": "H₂O", "B3LYP-D4_lengths_Å": [2.059, 2.059, 2.06, 2.06, 2.06, 2.06], "ωB97M-V_bond_orders": [0.39, 0.39, 0.39, 0.39, 0.39, 0.39]}], "ωB97M-V_charges_e": {"Ir": 1.42, "H₂O, on average": 0.26}, "most_positive_proton": {"on": "O", "ωB97M-V_charge_e": 0.458, "B3LYP-D4_bond_length_Å": 0.976}, "ωB97M-V_levels_eV": {"highest filled": -10.728, "lowest empty": 0.213}, "ωB97M-V_dipole_D": 6.64, "ωB97M-V_SMD_solvation_energy_kJ_per_mol": -2016.6, "CCSD_T1_diagnostic": 0.0139, "B3LYP-D4_zero_point_energy_kJ_per_mol": 412.2, "B3LYP-D4_symmetric_stretch_of_the_bonds_to_the_centre_cm⁻¹": 523, "symmetry_number": 24, "searched": {"relaxations by the learned potential": 264, "constitutions ranked by DFT": 4, "forms that DFT began to relax": 5}, "its_clusters_with_outer_waters": [{"hydrogen_bonds_given_to_the_outer_waters": 12, "hydrogen_bonds_taken_from_them": 3, "ωB97M-V_charge_on_them_e": 0.99, "B3LYP-D4_bonds_to_the_centre_Å": {"H₂O": [2.054, 2.056, 2.067, 2.069, 2.071, 2.079]}, "ωB97M-V_chemical_potential_less_that_with_no_outer_waters_kJ_per_mol": -102.0}, {"hydrogen_bonds_given_to_the_outer_waters": 12, "hydrogen_bonds_taken_from_them": 2, "ωB97M-V_charge_on_them_e": 0.99, "B3LYP-D4_bonds_to_the_centre_Å": {"H₂O": [2.05, 2.05, 2.054, 2.073, 2.081, 2.084]}, "ωB97M-V_chemical_potential_less_that_with_no_outer_waters_kJ_per_mol": -105.2}, {"hydrogen_bonds_given_to_the_outer_waters": 12, "hydrogen_bonds_taken_from_them": 3, "ωB97M-V_charge_on_them_e": 1.0, "B3LYP-D4_bonds_to_the_centre_Å": {"H₂O": [2.056, 2.058, 2.064, 2.066, 2.076, 2.078]}, "ωB97M-V_chemical_potential_less_that_with_no_outer_waters_kJ_per_mol": -105.7}]}, {"species": "SO₄²⁻", "spin": "singlet", "ωB97M-V_most_negative_donor's_charge_e": -1.14, "ωB97M-V_levels_eV": {"highest filled": -9.054, "lowest empty": 1.174}, "ωB97M-V_dipole_D": 0.01, "ωB97M-V_SMD_solvation_energy_kJ_per_mol": -984.4, "CCSD_T1_diagnostic": 0.0166, "B3LYP-D4_zero_point_energy_kJ_per_mol": 39.5, "symmetry_number": 12, "searched": {"relaxations by the learned potential": 176, "constitutions ranked by DFT": 1, "forms that DFT began to relax": 1}, "its_clusters_with_outer_waters": [{"hydrogen_bonds_given_to_the_outer_waters": 0, "hydrogen_bonds_taken_from_them": 10, "ωB97M-V_charge_on_them_e": -0.57, "ωB97M-V_chemical_potential_less_that_with_no_outer_waters_kJ_per_mol": -30.4}, {"hydrogen_bonds_given_to_the_outer_waters": 0, "hydrogen_bonds_taken_from_them": 9, "ωB97M-V_charge_on_them_e": -0.55, "ωB97M-V_chemical_potential_less_that_with_no_outer_waters_kJ_per_mol": -24.2}, {"hydrogen_bonds_given_to_the_outer_waters": 0, "hydrogen_bonds_taken_from_them": 10, "ωB97M-V_charge_on_them_e": -0.57, "ωB97M-V_chemical_potential_less_that_with_no_outer_waters_kJ_per_mol": -30.1}]}, {"species": "[Ir(SO₄)(H₂O)₅]⁺", "spin": "singlet", "spins_tried": ["singlet"], "coordination_number": 6, "shape": "octahedral", "opposite_each_other": ["H₂O and H₂O", "H₂O and H₂O", "H₂O and sulfuryl O of SO₄"], "bonds_to_the_centre": [{"donor": "sulfuryl O of SO₄", "B3LYP-D4_lengths_Å": [2.038], "ωB97M-V_bond_orders": [0.46]}, {"donor": "H₂O", "B3LYP-D4_lengths_Å": [2.059, 2.06, 2.07, 2.072, 2.089], "ωB97M-V_bond_orders": [0.41, 0.41, 0.37, 0.37, 0.34]}], "ωB97M-V_charges_e": {"Ir": 1.37, "SO₄": -1.44, "H₂O, on average": 0.21}, "most_positive_proton": {"on": "O", "ωB97M-V_charge_e": 0.454, "B3LYP-D4_bond_length_Å": 0.975}, "ωB97M-V_levels_eV": {"highest filled": -9.883, "lowest empty": 0.399}, "ωB97M-V_dipole_D": 24.57, "ωB97M-V_SMD_solvation_energy_kJ_per_mol": -564.2, "CCSD_T1_diagnostic": 0.0168, "B3LYP-D4_zero_point_energy_kJ_per_mol": 390.1, "symmetry_number": 4, "searched": {"relaxations by the learned potential": 220, "constitutions ranked by DFT": 11, "forms that DFT began to relax": 9}, "B3LYP-D4_harmonic_wavenumbers_cm⁻¹": "57 106 120 131 135 146 152 155 162 189 199 215 220 264 284 298 422 427 446 458 465 473 497 507 520 570 613 656 663 674 678 809 827 837 846 856 875 989 1021 1077 1112 1204 1594 1596 1600 1601 1616 3006 3034 3686 3687 3700 3729 3735 3754 3755 3768", "B3LYP-D4_atoms_Å": "Ir 0.000 0.000 0.000; O -0.775 -1.582 1.025; S -0.016 -2.937 1.062; O 1.311 -2.669 1.666; O -0.824 -3.842 1.857; O 0.138 -3.383 -0.342; O 0.663 1.713 -0.994; O 0.413 -1.158 -1.654; O 1.878 -0.293 0.791; O -0.491 1.165 1.638; O -1.891 0.306 -0.789; H 0.380 -2.117 -1.344; H -2.326 1.105 -0.436; H 2.581 -0.278 0.116; H 1.607 1.910 -0.852; H 0.262 1.683 1.976; H -2.496 -0.433 -0.591; H 1.878 -1.219 1.192; H -0.796 0.620 2.389; H 1.309 -1.003 -2.003; H 0.543 1.673 -1.961", "its_clusters_with_outer_waters": [{"hydrogen_bonds_given_to_the_outer_waters": 8, "hydrogen_bonds_taken_from_them": 4, "ωB97M-V_charge_on_them_e": 0.55, "B3LYP-D4_bonds_to_the_centre_Å": {"sulfuryl O of SO₄": [2.043], "H₂O": [2.058, 2.062, 2.072, 2.073, 2.08]}, "ωB97M-V_chemical_potential_less_that_with_no_outer_waters_kJ_per_mol": -59.0}], "the_first_cluster's_B3LYP-D4_atoms_Å": "Ir 0.000 0.000 0.000; O -0.870 -1.787 0.474; S -0.231 -3.148 0.151; O 1.085 -3.204 0.824; O -1.167 -4.146 0.672; O -0.067 -3.239 -1.315; O 0.736 1.896 -0.432; O 0.441 -0.683 -1.891; O 1.790 -0.645 0.795; O -0.496 0.664 1.900; O -1.828 0.656 -0.724; H 0.362 -1.672 -1.895; H -2.023 1.531 -0.310; H 2.617 -0.347 0.318; H 1.580 2.164 0.039; H -1.039 1.473 1.853; H -2.601 0.036 -0.484; H 1.775 -1.638 0.835; H -1.038 -0.008 2.448; H 1.360 -0.425 -2.232; H 0.868 2.084 -1.410; O -5.320 -4.253 2.873; H -6.184 -4.073 2.468; H -5.461 -4.099 3.821; O -1.560 3.116 0.555; H -2.000 3.868 0.129; H -0.691 3.020 0.110; O 1.552 2.230 3.176; H 0.899 2.972 3.175; H 1.014 1.479 2.858; O 2.705 0.207 -2.807; H 3.238 0.353 -1.993; H 2.296 1.076 -3.009; O -1.831 -0.998 3.350; H -2.417 -0.544 3.974; H -2.414 -1.615 2.834; O -1.507 1.364 -3.458; H -2.203 2.001 -3.679; H -1.702 1.080 -2.539; O -3.306 -2.698 1.819; H -4.024 -3.259 2.198; H -2.632 -3.307 1.449; O -3.821 -0.906 -0.178; H -4.618 -0.410 0.064; H -3.674 -1.552 0.562; O 2.904 2.619 0.905; H 2.500 2.525 1.815; H 3.161 3.548 0.809; O 0.966 2.367 -3.020; H 1.042 3.300 -3.270; H 0.057 2.073 -3.297; O -0.406 4.175 2.934; H -0.897 3.832 2.155; H -1.050 4.167 3.659; O 3.911 0.446 -0.339; H 3.758 1.303 0.130; H 4.798 0.144 -0.092"}], "run_times": ["a search by a learned potential (OrbMol-v2, with a cheap continuum), with single points by B3LYP-D4 in C-PCM water in PySCF, 3 runs (3 to 19 atoms): 18 to 113 s each on 8 vCPUs (AMD EPYC, Intel Xeon).", "relaxation of the likeliest forms by B3LYP-D4 in C-PCM water, in PySCF, 3 runs (19 to 21 atoms): 312 to 1,192 s each on 8 vCPUs (AMD EPYC, Intel Xeon).", "a search by a learned potential (OrbMol-v2, with a cheap continuum), with single points and forces by B3LYP-D4 in C-PCM water in PySCF (19 atoms): 163 s on 8 vCPUs (AMD EPYC).", "relaxation of the likeliest forms by B3LYP-D4 in C-PCM water, in PySCF, 2 runs (3 to 5 atoms): 17 to 28 s each on 4 vCPUs (AMD EPYC).", "vibrations by B3LYP-D4 in C-PCM water, in PySCF, 2 runs (3 to 5 atoms): 5 to 33 s each on 4 vCPUs (AMD EPYC).", "def2-TZVPD single points in PySCF, in four functionals in SMD water, and in ωB97M-V also in C-PCM and a vacuum, 11 runs (3 to 21 atoms): 11 to 802 s each on 4 vCPUs (AMD EPYC, Intel Xeon).", "vibrations by B3LYP-D4 in C-PCM water, in PySCF, 3 runs (19 to 21 atoms): 270 to 898 s each on 16 vCPUs (AMD EPYC, Intel Xeon).", "a search of outer waters by a learned potential (OrbMol-v2, with a cheap continuum), 7 runs (41 to 57 atoms): 487 to 1,307 s each on 32 vCPUs (AMD EPYC, Intel Xeon).", "relaxation with outer waters by B3LYP-D4 in C-PCM water, in PySCF, 7 runs (41 to 57 atoms): 546 to 1,000 s each on 16 vCPUs (AMD EPYC, Intel Xeon).", "vibrations with outer waters by B3LYP-D4 in C-PCM water, in PySCF, 12 runs (41 to 57 atoms): 1,433 to 2,356 s each on 32 vCPUs (AMD EPYC, Intel Xeon).", "def2-TZVPD single points in PySCF, in three functionals in SMD water, 6 runs (41 to 55 atoms): 486 to 1,397 s each on 16 vCPUs (AMD EPYC).", "a search by a learned potential (OrbMol-v2, with a cheap continuum), with single points and forces by B3LYP-D4 in C-PCM water in PySCF (21 atoms): 402 s on 16 vCPUs (Intel Xeon).", "def2-TZVPD single points in PySCF, in three functionals in SMD water (57 atoms): 1,018 s on 32 vCPUs (AMD EPYC)."]}